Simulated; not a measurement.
{"formula": "Nb4Zn2C", "space_group": "Fd-3m", "property": "plasma frequency and Fermi velocity", "method": {"name": "r²SCAN", "program": "The DFT code and BoltzTraP2 26.3.1", "known_error": "In our tests on 28 metals, its plasma frequencies missed the measured ones by 13% in the median and were mostly too high, most of all in the magnets Fe and FeSn, at 1.7 and 2.6 times the measured."}, "notes": ["BoltzTraP2 interpolated the bands from 897 irreducible k-points. The sums over the Fermi surface are at 300 K, without spin–orbit coupling. The plasma frequency is Drude's, unscreened. All electrons are taken to have one mean free path λ, which isn't calculated. Correlations that make electrons heavier are left out."], "structure": {"origin_choice": 2, "cell": {"a": 11.873}, "sites": [["Nb", "16c", 0, 0, 0], ["Nb", "48f", 0.4352, 0.125, 0.125], ["Zn", "32e", 0.2141, 0.2141, 0.2141], ["C", "16d", 0.5, 0.5, 0.5]], "relaxed_in": "r²SCAN", "starting_structure": "a calculated one from the Materials Project"}, "values": {"plasma_frequency_eV": 2.02, "rms_fermi_velocity_1e5_m_per_s": 2.08, "resistivity_times_mean_free_path_1e-16_ohm_m2": 28.1}, "ground_state": {"method": "r²SCAN", "program": "dft", "energy_above_hull_meV_per_atom": 74, "magnetic_order": "none"}, "notes_on_the_results": {"notes": ["On their own k-mesh, these sums have 0.54 states per eV and atom at the Fermi level."]}, "run_times": {"this_property": ["r²SCAN single point with band energies, 12 runs (28 atoms, 5×5×5 k-mesh): from 10 s (bands at 16 k-points) to 75 s (bands at 449 k-points) on 16 vCPUs (AMD EPYC), summing to 10 min.", "BoltzTraP2, band interpolation and Boltzmann transport, 6 runs (28 atoms, 16 bands): from 4 s (16 irreducible k-points) to 25 s (897 irreducible k-points) on 4 vCPUs (AMD EPYC), summing to 51 s.", "Together these used 2.7 vCPU-hours."]}}